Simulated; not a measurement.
{"material": "amorphous Nb₂O₅", "defect": "holes trapped by the film itself, singly and as a closed-shell pair", "method": "These results are calculated by density functional theory, in the hybrid HSE06 unless a key names another functional. The film is modelled by 6 periodic cells, with no surface, which were chosen from 8 for a low energy and a wide gap. First the learned potential PET-MAD-S 1.6 quenched them from the melt at about 60 K/ps, with springs to keep hot anions from pairing. r²SCAN then aged each by keeping whichever of over 100 local disturbances lowered it, and r²SCAN+rVV10 relaxed it to zero stress. Plain r²SCAN then relaxed its atoms once more. Each site is one cell, with the deepest trap that was found in it at each charge. A pair can lie elsewhere than a single carrier, or switch several bonds, so U needn't be one trap's. Our plane-wave PAW DFT code relaxed each charge at fixed volume and spin, first in r²SCAN (500 eV) from distorted starts and from the neighbouring charges' structures, and then in HSE06 (450 eV) from the best of those, at Γ. Spin–orbit coupling and zero-point motion are left out. Charged cells have Kumagai and Oba's correction, and vertical levels that of Gake et al., both in our own code, with the film's dielectric constants from perturbation theory in r²SCAN, at Γ in one to three of its cells.", "known_error": "In our tests, mostly on vacancies, H and main-group guests in oxides and nitrides, a site's thermodynamic level in HSE06 moved by 0.05 eV in VASP at the same structures (root mean square), by 0.2 in a cell four times as large, and by 0.2 with 60% more starts, which moved a mean of six sites by 0.1. Most hardly moved, and a few by 1 eV or more. Those starts moved HSE06's vertical levels by 0.4 eV, and formation energies in both HSE06 and r²SCAN by 0.2, apart from two sites in Si₃N₄. Where we compared them, HSE06's gaps of such cells lay from about 1.5 eV under measured ones (SiO₂ and AlN) to about 1 over (Nb₂O₅), so whether a level near an edge is in a real film's gap isn't settled.", "check_against_measurements": "In HSE06, eleven vertical levels in amorphous oxides were 0.9 eV from measured absorption, photoemission and detrapping energies (root mean square), which misses our bar of 0.6, though an absorption also has the attraction that these leave out. The error in a change was 1.2 eV, against 2.1 for predicting none. HSE06's thermodynamic levels in two silicate glasses failed against redox potentials in melts: under 80% of pairs were in order, and changes were worse than predicting none. A melt compensates each charge and these cells don't, and the errors follow the defect's charge, by about 1 eV for each unit.", "warnings": ["Some of these results are doubtful; see the notes after them."], "definitions": "A level is the Fermi level at which two relaxed charges are equal in energy, whatever barrier lies between them. A vertical level keeps the atoms of its first charge, and has no attraction between electron and hole. Each method's edges are its own highest filled and lowest empty levels of the same cell with nothing added. They can be tail states, and they and the film's own traps can lie on the miscoordinated atoms that a fast quench leaves. U is the level at which a charge gains an electron less that at which it loses one. A carrier counts as spread if under about half of it lies in a sphere of 15 atoms' volume. So small a cell can't hold a shallow, hydrogen-like state. A state with no unpaired electron is spin-restricted. Each method has its own state of each charge, which is the lowest that it found, except that one with a spread carrier has to be 0.7 eV lower to count. Charges that weren't tried can be lower, as the film itself can trap further carriers. A bond is any contact within 0.45 Å of the covalent radii's sum that no third atom bridges at over 80°. An atom's spin or share is that in its Voronoi cell.", "charges_tried": ["+2", "+1", "0"], "site": "4 of 6", "the_host_cells_atoms_by_number_of_bonds_in_r2scan": {"Nb": {"5": 10, "6": 20}, "O": {"2": 56, "3": 18, "4": 1}}, "structure_before_relaxing_made_from_the_r2scan_host": {"lattice_angstrom": [[11.146, -0.055, -0.08], [-0.055, 11.798, -0.099], [-0.082, -0.099, 11.873]], "positions_angstrom": {"Nb1": [10.47, 2.58, 9.52], "Nb2": [3.68, 3.13, -0.03], "Nb3": [6.65, 0.6, 6.44], "Nb4": [0.26, 9.41, 7.47], "Nb5": [9.34, 5.57, 2.59], "Nb6": [10.39, 7.79, 9.98], "Nb7": [5.37, 7.51, 9.48], "Nb8": [9.34, 8.76, 0.7], "Nb9": [3.93, 10.33, 2.14], "Nb10": [6.55, 10.57, 11.23], "Nb11": [3.1, 10.38, 9.17], "Nb12": [10.72, 11.57, 2.55], "Nb13": [5.12, 1.11, 9.78], "Nb14": [1.64, 2.27, 4.47], "Nb15": [2.14, 8.48, 4.59], "Nb16": [8.11, 5.39, 8.42], "Nb17": [1.86, 1.75, 8.07], "Nb18": [5.87, 4.78, 1.79], "Nb19": [5.63, 8.73, 5.91], "Nb20": [1.47, 5.82, 3.43], "Nb21": [4.78, 4.15, 8.22], "Nb22": [3.64, 6.84, 0.79], "Nb23": [1.7, 0.52, 11.79], "Nb24": [6.46, 5.13, 5.18], "Nb25": [0.69, 5.01, 11.75], "Nb26": [6.64, 7.96, 3.22], "Nb27": [9.17, 11.28, 8.78], "Nb28": [8.69, 2.43, 3.81], "Nb29": [9.97, 0.53, 5.99], "Nb30": [5.19, 1.92, 3.35], "O31": [2.79, 11.34, 1.15], "O32": [0.78, 3.27, 8.57], "O33": [10.88, 1.05, 7.68], "O34": [3.73, 1.15, 11.25], "O35": [7.71, 8.61, 1.93], "O36": [5.5, 10.5, 0.78], "O37": [5.22, 9.15, 3.36], "O38": [7.05, 2.05, 2.93], "O39": [9.3, 6.78, 8.54], "O40": [10.98, 8.51, 11.62], "O41": [3.54, 8.6, 1.35], "O42": [7.61, 10.67, 9.28], "O43": [3.34, 0.56, 8.66], "O44": [4.88, 2.85, 1.57], "O45": [8.71, 8.02, 10.79], "O46": [10.67, 11.26, 4.52], "O47": [3.74, 8.68, 8.97], "O48": [4.46, 7.05, 11.06], "O49": [5.46, 6.65, 2.04], "O50": [0.68, 8.82, 5.71], "O51": [0.25, 0.19, 0.81], "O52": [9.5, 3.63, 2.65], "O53": [5.95, 8.1, 7.56], "O54": [1.2, 4.05, 4.24], "O55": [2.27, 4.12, 11.06], "O56": [5.87, 1.33, 8.02], "O57": [7.53, 4.72, 1.22], "O58": [9.52, 0.96, 10.0], "O59": [4.6, 4.92, 0.31], "O60": [10.79, 3.33, 11.17], "O61": [5.64, 4.2, 3.63], "O62": [5.65, 6.83, 4.95], "O63": [2.4, 6.55, 4.9], "O64": [10.42, 2.09, 4.99], "O65": [6.57, 4.01, 8.55], "O66": [7.74, 6.12, 3.52], "O67": [3.76, 8.74, 5.72], "O68": [7.66, 5.62, 6.64], "O69": [9.22, 3.83, 8.86], "O70": [1.75, 1.43, 6.16], "O71": [8.4, 0.6, 7.42], "O72": [2.17, 2.29, 0.83], "O73": [9.35, 0.8, 2.59], "O74": [4.86, 10.95, 9.82], "O75": [3.19, 3.01, 7.8], "O76": [5.92, 10.69, 6.22], "O77": [4.64, 3.03, 10.05], "O78": [1.69, 10.52, 7.75], "O79": [6.51, 0.75, 10.94], "O80": [1.98, 6.66, 0.03], "O81": [2.07, 10.57, 10.63], "O82": [9.48, 6.91, 1.29], "O83": [2.92, 5.59, 2.27], "O84": [1.12, 1.07, 3.18], "O85": [2.67, 10.02, 3.59], "O86": [4.35, 5.82, 8.65], "O87": [4.84, 0.18, 3.02], "O88": [6.87, 6.36, 9.53], "O89": [1.31, 7.75, 3.05], "O90": [8.31, 10.37, 0.1], "O91": [0.3, 5.17, 1.65], "O92": [8.21, 0.77, 5.09], "O93": [1.15, 1.26, 10.05], "O94": [5.22, 4.37, 6.32], "O95": [7.29, 8.69, 4.86], "O96": [10.28, 9.82, 2.03], "O97": [6.2, 8.87, 10.42], "O98": [3.42, 2.43, 4.03], "O99": [10.58, 6.01, 3.82], "O100": [10.81, 5.98, 10.52], "O101": [10.35, 9.77, 9.21], "O102": [9.87, 10.46, 6.92], "O103": [5.71, 1.64, 5.25], "O104": [7.9, 3.68, 4.92], "O105": [0.57, 7.92, 8.5]}}, "gap_in_hse06_ev": 4.3, "gap_in_r2scan_ev": 3.21, "levels": [{"charges": "+2/+1", "above_valence_edge_in_hse06_ev": 2.0, "below_conduction_edge_in_hse06_ev": 2.3, "above_valence_edge_in_r2scan_ev": 1.06}, {"charges": "+1/0", "above_valence_edge_in_hse06_ev": 1.05, "below_conduction_edge_in_hse06_ev": 3.25, "above_valence_edge_in_r2scan_ev": 0.36}, {"charges": "+2/0", "above_valence_edge_in_hse06_ev": 1.53, "below_conduction_edge_in_hse06_ev": 2.77, "above_valence_edge_in_r2scan_ev": 0.71}], "vertical_levels": [{"from_charge": "+1", "to_charge": "0", "above_valence_edge_in_hse06_ev": 2.89, "below_conduction_edge_in_hse06_ev": 1.41}], "u_by_charge_in_hse06_ev": {"+1": -0.95}, "states_in_hse06": [{"charge": "+2", "unpaired_electrons": 0, "carriers": "bound", "lowest_of_the_charges_tried_at_fermi_levels": "below 1.53 eV", "correction_included_in_hse06_ev": 0.15, "new_bonds_between_anions": ["O39–O88 at 1.44 Å"], "trapped_pairs": [{"what": "two holes, in a new bond", "mainly_on": [{"atom": "O39", "bonds": "O at 1.44, Nb at 1.99, Nb at 2.31 Å"}, {"atom": "O88", "bonds": "O at 1.44, Nb at 2.00, Nb at 2.32 Å"}]}], "other_minima": [{"uncorrected_energy_over_this_in_hse06_ev": 0.06, "unpaired_electrons": 0}], "unpaired_electrons_tried_in_either_method": [0], "starts": {"HSE06": 2, "r²SCAN": 11}, "largest_force_ev_per_angstrom": 0.017, "relaxed_positions_of_atoms_that_moved_over_0.15_angstrom": {"Nb1": [10.58, 2.54, 9.72], "Nb4": [-0.02, 9.23, 7.4], "Nb6": [10.1, 7.89, 10.1], "Nb7": [5.25, 7.64, 9.46], "Nb8": [9.28, 8.82, 0.89], "Nb14": [1.76, 2.34, 4.39], "Nb16": [8.09, 5.03, 8.34], "Nb25": [0.69, 5.19, 11.71], "O33": [11.02, 0.85, 7.6], "O39": [8.43, 6.92, 8.84], "O40": [10.85, 8.61, 11.61], "O43": [3.14, 0.49, 8.58], "O45": [8.55, 7.99, 11.04], "O48": [4.68, 6.99, 11.1], "O60": [10.76, 3.46, 11.24], "O68": [7.78, 5.42, 6.59], "O69": [9.34, 3.73, 8.81], "O70": [1.82, 1.64, 6.13], "O78": [1.57, 10.05, 7.9], "O80": [2.08, 6.71, -0.12], "O82": [9.48, 7.0, 1.43], "O88": [7.23, 6.43, 9.47], "O91": [0.3, 5.32, 1.58], "O100": [10.73, 6.1, 10.48], "O102": [9.72, 10.38, 6.91], "O105": [-0.32, 7.66, 8.24]}}, {"charge": "+1", "unpaired_electrons": 1, "carriers": "bound", "correction_included_in_hse06_ev": 0.03, "atoms_with_most_spin": [{"atom": "O39", "spin": 0.85, "bonds": "Nb at 2.06, Nb at 2.14 Å"}, {"atom": "O88", "spin": 0.13, "bonds": "Nb at 1.88, Nb at 1.95 Å"}], "other_minima": [{"uncorrected_energy_over_this_in_hse06_ev": 0.09, "unpaired_electrons": 1}, {"uncorrected_energy_over_this_in_hse06_ev": 0.27, "unpaired_electrons": 1}, {"uncorrected_energy_over_this_in_hse06_ev": 1.78, "unpaired_electrons": 1}], "unpaired_electrons_tried_in_either_method": [1], "starts": {"HSE06": 7, "r²SCAN": 13}, "largest_force_ev_per_angstrom": 0.032, "relaxed_positions_of_atoms_that_moved_over_0.15_angstrom": {"Nb1": [10.48, 2.64, 9.69], "Nb16": [7.92, 5.19, 8.46], "O32": [0.63, 3.24, 8.54], "O33": [11.02, 0.83, 7.57], "O39": [9.02, 6.93, 8.64], "O70": [1.82, 1.57, 6.14], "O75": [3.07, 3.1, 7.87], "O78": [1.68, 10.28, 7.77], "O105": [0.19, 7.76, 8.33]}}, {"charge": "0", "unpaired_electrons": 0, "lowest_of_the_charges_tried_at_fermi_levels": "above 1.53 eV", "unpaired_electrons_tried_in_either_method": [0], "starts": {"HSE06": 2, "r²SCAN": 3}, "largest_force_ev_per_angstrom": 0.015}], "notes_on_the_results": {"warnings": ["A later check found that this learned potential's quench tends to leave Nb₂O₅ too open. We haven't tested how that affects the defects."]}}